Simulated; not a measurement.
{"formula": "KSr2AcTe4", "space_group": "P2/m", "property": "electric field gradients and quadrupole couplings", "method": {"name": "r²SCAN+rVV10", "program": "dft", "known_error": "In our tests on 74 crystals, 83 quadrupole couplings of various elements lay typically 10% from the measured ones, and within 25% four times in five, though small ones can be far off."}, "notes": ["The gradients are for atoms at rest. Vzz is the tensor's principal value of largest size. A coupling is the size of eQVzz/h, for the isotope's tabulated quadrupole moment Q (Stone, IAEA, INDC(NDS)-0833, 2021). A site's number counts its element's sites in the structure's order.", "Spin–orbit coupling is left out, which can move the gradients at and beside Te. In our tests it moved some heavy elements' by next to nothing, and Bi's in Bi₂Se₃ by over half.", "We haven't compared a gradient at Ac with measurement, so the known error doesn't cover it.", "The remaining notes are on the crystal's structure and ground state.", "The gap in r²SCAN+rVV10 is typically 20 to 30% too narrow, by our tests.", "With spin–orbit coupling a gap in r²SCAN+rVV10 is usually too narrow, so it needn't be nearer the real one than the gap without."], "caution": "Some of these results are doubtful; see the notes after them.", "values": {"sites": {"K": {"Vzz_1e21_V_per_m2": -0.2, "asymmetry": 0.93, "Vzz_axis": "at 78° to its shortest bond (to Te)", "isotope": "39K", "quadrupole_coupling_size_MHz": 0.296, "highest_NQR_line_MHz": 0.168}, "Sr1": {"Vzz_1e21_V_per_m2": -1.89, "asymmetry": 0.13, "isotope": "87Sr", "quadrupole_coupling_size_MHz": 14.0, "highest_NQR_line_MHz": 2.32}, "Sr2": {"Vzz_1e21_V_per_m2": 1.19, "asymmetry": 0.54, "isotope": "87Sr", "quadrupole_coupling_size_MHz": 8.76, "highest_NQR_line_MHz": 1.43}, "Ac": {"Vzz_1e21_V_per_m2": -9.89, "asymmetry": 0.09}, "Te1": {"Vzz_1e21_V_per_m2": -8.9, "asymmetry": 0.08}, "Te2": {"Vzz_1e21_V_per_m2": 5.8, "asymmetry": 0.16}}}, "structure": {"cell": {"a": 8.21, "b": 4.773, "c": 8.248, "beta": 108.78}, "sites": [["K", "1a", 0, 0, 0], ["Sr", "1e", 0.5, 0.5, 0], ["Sr", "1g", 0.5, 0, 0.5], ["Ac", "1f", 0, 0.5, 0.5], ["Te", "2m", 0.2512, 0, 0.7448], ["Te", "2n", 0.2584, 0.5, 0.2625]], "relaxed_in": "r²SCAN+rVV10", "starting_structure": "a calculated one from the Alexandria database"}, "ground_state": {"method": "r²SCAN+rVV10", "program": "dft", "energy_above_hull_meV_per_atom": 34, "magnetic_order": "none"}, "notes_on_the_results": {"notes": ["Where the asymmetry is near 1, Vzz's sign and axis say little."]}, "run_times": {"this_property": ["r²SCAN+rVV10 single point with electric field gradients (8 atoms, 120 k-points): 40 s on 4 vCPUs (Intel Xeon)."]}}